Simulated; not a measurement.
{"formula": "Pb3Bi(PO4)3", "space_group": "Cc", "property": "relaxed structure and ground state", "method": {"name": "r²SCANh", "program": "dft", "in_general": "The crystal is relaxed with density functional theory in a plane-wave PAW code, using r²SCANh, a hybrid of r²SCAN with a tenth of exact exchange, with spin. DFT starts from a learned potential's guess (PET-MAD or PET-OMat) where that lies near the starting structure, and from the starting structure too where the guess goes far. A few collinear magnetic orders are tried wherever a moment survives, and the relaxation keeps the starting symmetry unless such an order lowers it. All this is at 0 K, for perfectly ordered crystals, without zero-point energy, spin–orbit coupling, a Hubbard U or long-range dispersion forces. Here r²SCAN relaxes each crystal first and searches its magnetic orders. r²SCANh then relaxes it again on a coarser k-mesh, and its energy is corrected to the usual mesh by the change that r²SCAN shows between the two. That leaves an error of about 2 meV per atom in an insulator, and up to 20 in a metal. Where both functionals give a crystal no moments and a gap of over 0.15 eV, and r²SCAN shows that the coarser mesh displaces its structure, that is corrected in the same way.", "caveats": ["Spin–orbit coupling, which is left out, may narrow this gap. In our tests on 266 insulators with bismuth, pooled over methods from PBE and r²SCAN to hybrids and G₀W₀, it took 0.45 eV off the gap in the median, and up to 1.7.", "The real crystal is cubic, with Pb and Bi mixed on one site. This is an ordered model of it."]}, "values": {"volume_Å3_per_atom": 14.8, "density_g_per_cm3": 6.58, "formation_energy_eV_per_atom": -2.084, "band_gap_eV": 5.06, "least_direct_gap_eV": 5.1, "magnetic_order": "none"}, "structure": {"cell": {"a": 10.412, "b": 14.701, "c": 9.003, "beta": 125.27}, "sites": [["Pb", "4a", 0, 0.0046, 0], ["Pb", "4a", 0.0819, 0.4281, 0.8584], ["Pb", "4a", 0.1067, 0.2524, 0.202], ["Bi", "4a", 0.3328, 0.1673, 0.8532], ["P", "4a", 0.2504, 0.3702, 0.6058], ["P", "4a", 0.3138, 0.0617, 0.481], ["P", "4a", 0.4455, 0.31, 0.2236], ["O", "4a", 0.0448, 0.1251, 0.6927], ["O", "4a", 0.0791, 0.3454, 0.4457], ["O", "4a", 0.1577, 0.0768, 0.2973], ["O", "4a", 0.2551, 0.4036, 0.7697], ["O", "4a", 0.2698, 0.3333, 0.0971], ["O", "4a", 0.2889, 0.0732, 0.6343], ["O", "4a", 0.3055, 0.4454, 0.5373], ["O", "4a", 0.3514, 0.2837, 0.657], ["O", "4a", 0.3723, 0.0374, -0.0022], ["O", "4a", 0.4404, 0.1267, 0.5094], ["O", "4a", 0.4697, 0.2119, 0.1824], ["O", "4a", 0.4997, 0.3193, 0.4216]], "relaxed_in": "r²SCANh", "starting_structure": "a calculated one from the Materials Project", "before_relaxation": {"space_group": "Cc", "cell": {"a": 10.587, "b": 14.959, "c": 9.133, "beta": 125.32}, "sites": [["Pb", "4a", 0, 0.0028, 0], ["Pb", "4a", 0.0849, 0.427, 0.8633], ["Pb", "4a", 0.1113, 0.2498, 0.2033], ["Bi", "4a", 0.339, 0.1659, 0.8565], ["P", "4a", 0.2539, 0.3718, 0.611], ["P", "4a", 0.3186, 0.0629, 0.4808], ["P", "4a", 0.4476, 0.31, 0.2259], ["O", "4a", 0.0512, 0.1249, 0.7032], ["O", "4a", 0.0855, 0.3457, 0.4472], ["O", "4a", 0.168, 0.0782, 0.293], ["O", "4a", 0.2547, 0.4061, 0.771], ["O", "4a", 0.2728, 0.3321, 0.095], ["O", "4a", 0.2838, 0.076, 0.6251], ["O", "4a", 0.3099, 0.4476, 0.5456], ["O", "4a", 0.3568, 0.2863, 0.668], ["O", "4a", 0.3775, 0.0361, 0.0036], ["O", "4a", 0.448, 0.1262, 0.515], ["O", "4a", 0.4724, 0.2127, 0.1838], ["O", "4a", 0.4931, 0.3193, 0.42]]}}, "notes_on_the_results": {"notes": ["Relaxed Pb₃Bi(PO₄)₃: space group Cc, 38 atoms in the primitive cell, 14.80 Å³ per atom, 6.58 g/cm³", "Neighbours: Pb1, Pb2 and Pb3 have 6 O at 2.34 to 2.76 Å [more O from 3.30 Å]. Bi has 6 O (3 at 2.20 to 2.23 and 3 at 2.52 to 2.55 Å). P1, P2 and P3 have 4 O at 1.52 to 1.56 Å. O1, O8 and O11 have 1 P at 1.54 to 1.55 Å, 1 Pb at 2.43 to 2.50 Å and 1 Bi at 2.52 to 2.55 Å. O2, O6 and O9 have 1 P at 1.55 to 1.56 Å, 1 Bi at 2.20 to 2.23 Å (P–O–Bi 143 to 146°) and 1 Pb at 2.72 to 2.76 Å. O3, O4 and O10 have 1 P at 1.52 to 1.53 Å and 2 Pb at 2.38 to 2.67 Å. O5, O7 and O12 have 1 P at 1.53 Å and 2 Pb (1 at 2.34 to 2.35 and 1 at 2.65 to 2.68 Å). The shortest Pb–Pb distance is 3.92 Å and Pb–Bi 3.97 Å.", "Formation energy: −2.084 eV per atom, from fcc Pb (space group Fm-3m), rhombohedral Bi (space group R-3m), black P (space group Cmce; measured enthalpies usually start from red P or else from white P, which lies higher) and O₂ molecules.", "Magnetism: no moments.", "r²SCAN had relaxed the crystal to 14.87 Å³ per atom.", "Band gap (r²SCANh): 5.06 eV, indirect, from the zone-boundary point k = (1, 0, −0.5) to a point near k = (0.02, 0.63, 0.26). At their nearest, the two edges' k-points lie 0.25 Å⁻¹ apart. The least direct gap is 5.10 eV, at a point near k = (0.93, 0, −0.53). Spin–orbit coupling, which is left out, may narrow this gap. In our tests on 266 insulators with bismuth, pooled over methods from PBE and r²SCAN to hybrids and G₀W₀, it took 0.45 eV off the gap in the median, and up to 1.7. On this structure r²SCAN's gap is 4.33 eV, and its least direct gap is 4.37 eV. Here k is in the reciprocal axes of the conventional cell."]}, "run_times": {"this_calculation": ["The learned potential PET-MAD, first guess at the structure, which DFT may not use (38 atoms): 12 s on 4 vCPUs (Intel Xeon).", "r²SCAN single point, 3 runs (38 atoms): from 20 s to 62 s (both of those: 4×4×4 k-mesh) on 16 vCPUs, summing to 1.9 min.", "r²SCAN single point (38 atoms, 8 k-points): 12 s on 4 vCPUs (AMD EPYC).", "r²SCAN relaxation (38 atoms, 3×3×3 k-mesh, 5 steps): 31 s on 16 vCPUs (AMD EPYC).", "r²SCANh relaxation (38 atoms, 8 k-points, 7 steps): 2.5 min on 16 vCPUs (Intel Xeon).", "r²SCAN single point with band energies, 3 runs (38 atoms, 3×3×3 k-mesh): from 31 s (bands at 15 k-points) to 47 s (bands at 48 k-points) on 16 vCPUs, summing to 2.0 min.", "r²SCANh single point with band energies (38 atoms, 2×2×2 k-mesh, bands at 2 k-points): 47 s on 16 vCPUs (AMD EPYC).", "Together these used 2.1 vCPU-hours."]}}